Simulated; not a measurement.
{"formula": "AgSbOS", "space_group": "P2_1", "property": "electric field gradients and quadrupole couplings", "method": {"name": "r²SCAN", "program": "dft", "known_error": "In our tests on 74 crystals, 83 quadrupole couplings of various elements lay typically 10% from the measured ones, and within 25% four times in five, though small ones can be far off."}, "notes": ["The gradients are for atoms at rest. Vzz is the tensor's principal value of largest size. A coupling is the size of eQVzz/h, for the isotope's tabulated quadrupole moment Q (Stone, IAEA, INDC(NDS)-0833, 2021). A site's number counts its element's sites in the structure's order.", "Spin–orbit coupling is left out, which can move the gradients at and beside Sb. In our tests it moved some heavy elements' by next to nothing, and Bi's in Bi₂Se₃ by over half.", "The remaining notes are on the crystal's structure and ground state.", "r²SCAN puts Cu's and Ag's filled d levels too high, so such a compound's gap is typically 0.6 to 1.1 eV too narrow, and can close."], "caution": "Some of these results are doubtful; see the notes after them.", "values": {"sites": {"Ag1": {"Vzz_1e21_V_per_m2": 14.1, "asymmetry": 0.13}, "Ag2": {"Vzz_1e21_V_per_m2": -20.6, "asymmetry": 0.1}, "Sb1": {"Vzz_1e21_V_per_m2": -31.1, "asymmetry": 0.71, "Vzz_axis": "at 60° to its shortest bond (to O)", "isotope": "121Sb", "quadrupole_coupling_size_MHz": 408, "highest_NQR_line_MHz": 113}, "Sb2": {"Vzz_1e21_V_per_m2": -30.1, "asymmetry": 0.38, "Vzz_axis": "at 69° to its shortest bond (to O)", "isotope": "121Sb", "quadrupole_coupling_size_MHz": 395, "highest_NQR_line_MHz": 115}, "O1": {"Vzz_1e21_V_per_m2": -7.31, "asymmetry": 0.92, "isotope": "17O", "quadrupole_coupling_size_MHz": 4.52, "highest_NQR_line_MHz": 1.21}, "O2": {"Vzz_1e21_V_per_m2": -8.95, "asymmetry": 0.41, "isotope": "17O", "quadrupole_coupling_size_MHz": 5.54, "highest_NQR_line_MHz": 1.61}, "S1": {"Vzz_1e21_V_per_m2": 8.86, "asymmetry": 0.59, "isotope": "33S", "quadrupole_coupling_size_MHz": 14.9, "highest_NQR_line_MHz": 7.85}, "S2": {"Vzz_1e21_V_per_m2": 6.49, "asymmetry": 0.8, "isotope": "33S", "quadrupole_coupling_size_MHz": 10.9, "highest_NQR_line_MHz": 5.99}}}, "structure": {"cell": {"a": 5.421, "b": 5.346, "c": 12.207, "beta": 102.36}, "sites": [["Ag", "2a", 0.0095, 0.0693, 0.1691], ["Ag", "2a", 0.3005, 0, -0.0082], ["Sb", "2a", -0.0771, 0.5734, 0.5668], ["Sb", "2a", 0.4124, 0.111, 0.7134], ["O", "2a", 0.1897, -0.1684, 0.5623], ["O", "2a", 0.2198, 0.3116, 0.5789], ["S", "2a", 0.057, 0.0563, 0.8062], ["S", "2a", 0.4997, 0.0298, 0.1831]], "relaxed_in": "r²SCAN", "starting_structure": "a calculated one from the Open Quantum Materials Database"}, "ground_state": {"method": "r²SCAN", "program": "dft", "energy_above_hull_meV_per_atom": 93, "magnetic_order": "none"}, "notes_on_the_results": {"notes": ["By Löwdin's projections, Sb1's p orbital along the axis of Vzz holds 0.90 electrons, and the two across it 0.53 each on average; Sb2's p orbital along the axis of Vzz holds 0.92 electrons, and the two across it 0.63 each on average. These counts move charge from anions to cations, so they compare only between sites with like neighbours, and to about 0.03 electron. In our tests such counts followed large changes of a gradient, but not always those of about 10%.", "Where the asymmetry is near 1, Vzz's sign and axis say little.", "The remaining notes are on the crystal's structure and ground state.", "The crystal's relaxation moved far from the starting structure."]}, "run_times": {"this_property": ["r²SCAN single point with electric field gradients (16 atoms, 120 k-points): 11 s on 16 vCPUs (AMD EPYC).", "r²SCAN single point (16 atoms, 120 k-points): 31 s on 16 vCPUs (Intel Xeon).", "Together these used 11 vCPU-minutes."]}}